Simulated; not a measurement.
{"formula": "La2Pt3ZnSi4", "space_group": "P-4m2", "property": "optical response and colour of a metal", "method": {"name": "r²SCAN", "program": "dft", "known_error": "In our tests on 21 metals, its reflectance near 633 nm missed the measured one by 4 percentage points in the median, but by 19 to 28 in copper, TiN and AuAl₂, and in an earlier test by 38 in VN."}, "notes": ["The spectrum is that of independent particles, without local fields or spin–orbit coupling. The free electrons' damping isn't calculated, but taken as 0.1 eV. The transitions between bands are smeared by 0.1 eV, and their lifetimes, which would smooth peaks and dips, are left out.", "A reflectance is a flat surface's at normal incidence, and the colour is that of its mirror reflection in daylight. They and ε are means over polarisations. The film is free-standing and has that mean ε, and the sunlight is AM1.5G. The sphere is far smaller than the wavelength, and a value for a range is a mean over photon energy.", "r²SCAN misplaces the f levels of La, so the transitions from or to them are unreliable.", "The lowest plasmon is taken as the first energy at which ε₁ rises through zero with an ε₂ under 2, or under 5 if that zero is sharp. The strongest peak of energy loss can lie far higher. Over 8 eV ε₁ often grazes zero, so the plasmon can be many eV wide, and another zero could have counted. Its energy hasn't been tested against measurement."], "structure": {"cell": {"a": 4.271, "c": 10.035}, "sites": [["La", "2g", 0, 0.5, 0.2533], ["Pt", "1a", 0, 0, 0], ["Pt", "2g", 0, 0.5, 0.6182], ["Zn", "1b", 0.5, 0.5, 0], ["Si", "1c", 0.5, 0.5, 0.5], ["Si", "1d", 0, 0, 0.5], ["Si", "2g", 0, 0.5, 0.8643]], "relaxed_in": "r²SCAN", "starting_structure": "a calculated one from the Alexandria database"}, "values": {"unscreened_plasma_energy_of_free_electrons_eV": 4.65, "least_unscreened_plasma_energy_over_polarisations_eV": 2.58, "polarisation_of_plasmon_and_onset": "across c", "lowest_plasmon_eV": 15.86, "interband_onset_eV": null, "reflectance_percent": {"450 nm": 44, "550 nm": 45, "633 nm": 42, "650 nm": 42}, "permittivity_at_633_nm": {"ε1": 3.5, "ε2": 12}, "interband_ε2": {"0.5 eV": 54, "0.75 eV": 29, "1 eV": 21, "1.25 eV": 18, "1.5 eV": 15, "2 eV": 13, "3 eV": 12, "5 eV": 8.6}, "colour_CIELAB": {"L*": 72, "a*": -2, "b*": 0, "C*": 2}, "sunlight_absorbed_by_an_opaque_piece_percent": 45, "daylight_through_a_10_nm_film_percent": 31, "width_of_hyperbolic_range_eV": 0.0, "absorption_of_a_small_sphere_in_water_um2_per_um3": {"400 to 700 nm": 17, "700 to 1350 nm": 8.4}, "mean_interband_ε2_from_800_to_2500_nm": 24}, "ground_state": {"method": "r²SCAN", "program": "dft", "energy_above_hull_meV_per_atom": 0, "magnetic_order": "none"}, "notes_on_the_results": {"notes": ["The free electrons' plasma energy is 4.65 eV (5.4 across c and 2.6 along c). The plasmon is given for light polarised across c, where the crystal conducts best. That polarisation's ε₁ first rises through zero at 1.74 eV, but with an ε₂ of 12 that is too damped to count as a plasmon. The lowest zero that is sharp, or has little loss, is the plasmon at 15.86 eV.", "Up to 8 eV, the mean ε₂ of the transitions between bands has a local peak of 14 at 2.2 eV. For light polarised across c, the ε₂ of the transitions between bands is already over 1 at 0.3 eV, the lowest energy that is looked at, so no onset is given. A clear window, in which it stays under 1 just above the plasmon, is looked for only where the plasmon lies under 5 eV.", "Between 0.5 and 5 eV, a small sphere of it in water absorbs with its most prominent peak at 1.76 eV, where its cross-section for each volume is 15 μm² per μm³ and ε is −1.3 + 12i for the polarisation that absorbs most. By 5 eV that cross-section has risen further, to 56. The sphere's plasmon needs ε₁ near −3.5 and a small ε₂.", "From 5.63 eV to 6.61 eV, ε₁ is negative for one polarisation and positive for another, and that is the widest of several such stretches. But to count as hyperbolic it has to be larger in size than ε₂ in both, and no such range is 0.05 eV wide. Within that stretch it comes nearest at 6.49 eV, where ε is 0.62 + 7.8i across c and −0.67 + 8.3i along c."]}, "run_times": {"this_property": ["r²SCAN single point with independent-particle optics (10 atoms, 294 k-points, 93 empty bands): 37 min on 4 vCPUs (AMD EPYC)."]}}